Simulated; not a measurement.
{"formula": "Ba3Er2P4S16", "space_group": "Pbcn", "property": "a calculation that gave no result", "of": "the f ion's valence, multiplet and levels, and the gap that they leave", "method": {"name": "the Hubbard-I limit, starting from the crystal as relaxed in r²SCAN", "program": "Elk 10.2.4", "in_general": "All-electron PBEsol holds the f electrons in the core. Half an electron more or fewer gives the energy to gain or lose one. The free ion's multiplets are added, scaled to the lanthanides' measured spectra and ionisation energies (NIST). Mixing, crystal field and relaxation are left out. The loss energy is within 0.4 eV of EuO's and Ce₂O₃'s measured gaps, the gain energy 1 eV under Eu₂O₃'s (arXiv:1203.6771, cond-mat/0503667). Elk gives the crystal's levels, Quantum ESPRESSO 7.5 the free ion's level and orbital, and TRIQS its multiplets. Our own scripts integrate the orbital's repulsion, add these up and choose the valence.", "caveats": ["Our PAW files hold the 4f electrons of Er in the core, as those of a trivalent ion, so its 4f moments and levels are left out unless a method treats that shell by name."]}, "notes": ["Its times may leave out other runs that it had begun."], "structure": {"cell": {"a": 19.251, "b": 10.324, "c": 12.657}, "sites": [["Ba", "4c", 0, 0.117, 0.25], ["Ba", "8d", 0.2269, 0.2103, 0.6086], ["Er", "8d", 0.0731, 0.3721, 0.8874], ["P", "8d", 0.102, 0.495, 0.14], ["P", "8d", 0.131, 0.0643, 0.9514], ["S", "8d", 0.0159, 0.3881, 0.0984], ["S", "8d", 0.0321, 0.1217, 0.9152], ["S", "8d", 0.068, 0.3209, 0.6706], ["S", "8d", 0.1472, 0.0709, 0.1125], ["S", "8d", 0.1499, 0.1138, 0.3938], ["S", "8d", 0.1512, 0.4339, 0.2701], ["S", "8d", 0.1666, 0.4955, 0.5138], ["S", "8d", 0.191, 0.2106, 0.8854]], "relaxed_in": "r²SCAN", "starting_structure": "a measured one from the Crystallography Open Database"}, "notes_on_the_results": {"notes": ["It was stopped before it finished."]}, "run_times": {"this_calculation": ["Elk, PBEsol all-electron ground state with f electrons in the core, unfinished (100 atoms): 3.7 h on 32 vCPUs (AMD EPYC).", "Elk, PBEsol all-electron ground state with f electrons in the core (100 atoms): 9.2 h on 16 vCPUs (Intel Xeon).", "Together these used 264 vCPU-hours."]}}